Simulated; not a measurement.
{"formula": "RbTl2CuBr5", "space_group": "I4cm", "property": "electric field gradients and quadrupole couplings", "method": {"name": "r²SCAN+U+rVV10 (U = 3 eV on Cu)", "program": "dft", "known_error": "In our tests on 74 crystals, none a known magnet or with a U, 83 quadrupole couplings lay typically 10% from the measured ones, but small ones can be far off, and in four salts with nearly degenerate d orbitals Fe's Mössbauer splittings were mostly 1.6 to 3 times too large."}, "notes": ["The gradients are for atoms at rest. Vzz is the tensor's principal value of largest size. A coupling is the size of eQVzz/h, for the isotope's tabulated quadrupole moment Q (Stone, IAEA, INDC(NDS)-0833, 2021). A site's number counts its element's sites in the structure's order.", "Spin–orbit coupling is left out, which can move the gradients at and beside Tl. In our tests it moved some heavy elements' by next to nothing, and Bi's in Bi₂Se₃ by over half.", "We haven't compared a gradient at Tl with measurement, so the known error doesn't cover it.", "The remaining notes are on the crystal's structure and ground state.", "r²SCAN+U+rVV10 can choose the wrong magnetic order, or give one to a crystal that really has none.", "With a U, an order of the d orbitals can distort a crystal far more than it really does."], "caution": "The crystal's structure or ground state is in some doubt; see the notes after the results.", "values": {"sites": {"Rb": {"Vzz_1e21_V_per_m2": -0.31, "asymmetry": 0.14, "isotope": "87Rb", "quadrupole_coupling_size_MHz": 1.0, "highest_NQR_line_MHz": 0.503}, "Tl": {"Vzz_1e21_V_per_m2": -7.28, "asymmetry": 0.56}, "Cu": {"Vzz_1e21_V_per_m2": -12.1, "asymmetry": 0.25, "Vzz_axis": "at right angles to c", "isotope": "63Cu", "quadrupole_coupling_size_MHz": 64.3, "highest_NQR_line_MHz": 32.5}, "Br1": {"Vzz_1e21_V_per_m2": -9.09, "asymmetry": 0.02, "isotope": "79Br", "quadrupole_coupling_size_MHz": 67.9, "highest_NQR_line_MHz": 33.9}, "Br2": {"Vzz_1e21_V_per_m2": 28.4, "asymmetry": 0.14, "isotope": "79Br", "quadrupole_coupling_size_MHz": 212, "highest_NQR_line_MHz": 106}, "Br3": {"Vzz_1e21_V_per_m2": 15.0, "asymmetry": 0.1, "isotope": "79Br", "quadrupole_coupling_size_MHz": 112, "highest_NQR_line_MHz": 56.3}}}, "structure": {"cell": {"a": 8.589, "c": 14.901}, "sites": [["Rb", "4a", 0, 0, 0], ["Tl", "8c", 0.1582, 0.6582, 0.2487], ["Cu", "4b", 0.5, 0, 0.4987], ["Br", "4a", 0, 0, 0.2487], ["Br", "8c", 0.1499, 0.6499, 0.8969], ["Br", "8c", 0.153, 0.653, 0.6026]], "relaxed_in": "r²SCAN+U+rVV10 (U = 3 eV on Cu)", "starting_structure": "a calculated one from the Alexandria database"}, "ground_state": {"method": "r²SCAN+U+rVV10", "program": "dft", "energy_above_hull_meV_per_atom": 22, "magnetic_order": "antiferromagnetic", "kind_of_order_is_decided_in_this_method": false}, "notes_on_the_results": {"notes": ["By Löwdin's projections, Cu's d orbitals hold 9.63 electrons, and dxy + dx²−y² − (dxz + dyz)/2 − dz² is −0.30, with z along the axis of Vzz. These counts move charge from anions to cations, so they compare only between sites with like neighbours, and to about 0.03 electron. A positive imbalance makes Vzz more positive, but uneven p orbitals, which aren't counted, often outweigh it.", "At Rb, Tl, Br1, Br2 and Br3, a coarser mesh of k-points may change the gradient by up to a quarter, or by 0.04 × 10²¹ V/m² where it is small.", "The gradients are those of the magnetic state, whose order, uneven filling of the orbitals or slight distortion can give a site a gradient or an asymmetry that the structure's symmetry forbids. Where it makes a site's atoms differ, the largest is given. Vzz runs from −12.1 to −11.3 at Cu, from +27.5 to +28.4 at Br2 and from +14.5 to +15.0 at Br3. An NQR line leaves out the hyperfine field of that order, which would split it.", "The remaining notes are on the crystal's structure and ground state.", "The crystal's structure is within 0.1 Å of space group I4/mcm.", "The crystal's relaxation began in space group I4/mcm with 18 atoms in the primitive cell, and didn't keep that symmetry.", "The magnetic order is undecided, since the lowest states are too close to rank with confidence.", "The electrons with a U may settle in several states, and this is the lowest that a search found in this cell.", "The ground state's Fermi level lies about 0.2 eV below a gap of about 3.5 eV, with 4 holes between them for every 36 atoms.", "The crystal comes out as a metal with its U, which suits insulators: a U favours moments, and an order of charges or orbitals that would open a gap can be missed.", "Spin–orbit coupling takes the ground state's density of states at the Fermi level from 0.35 to 0.43 per eV per atom."]}, "run_times": {"this_property": ["r²SCAN+U+rVV10 single point with electric field gradients, 2 runs (36 atoms, spin-polarised): 2.3 min (60 k-points) and 4.3 min (108 k-points) on 16 vCPUs (Intel Xeon).", "r²SCAN+U+rVV10 single point (36 atoms, 108 k-points, spin-polarised): 3.0 min on 16 vCPUs (AMD EPYC).", "Together these used 2.6 vCPU-hours."]}}